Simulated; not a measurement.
{"formula": "Mg2Si2As3P", "space_group": "C2", "property": "point defect", "of": {"defect": "Nb on Si's site"}, "method": {"name": "DD-RSH-CAM supercell at one k-point, with the atoms held where r²SCAN left them after a search in PBEsol, and corrected for its size", "program": "VASP 6.6.1, with our DFT code for the band gap and the permittivities, and pydefect 0.10.1 for the correction", "known_error": "Seventeen donors' levels were 0.19 eV from measured ones on average, but the six deeper than 0.1 eV were 0.4 off and the worst 1.7."}, "notes": ["Charges from +1 to −3 were calculated, in a supercell of 48 atoms whose images lie 10.7 Å apart. There, at one mean-value k-point, away from Γ, VASP relaxed 20 defect structures with PBEsol, and then, with r²SCAN, the best at each charge that the defect held. A relaxation stops, often at its first step in the second functional, once it is predicted to gain under 4 meV more in the first or 8 meV in the second, and that gain is counted. One that runs out of steps may have up to 50 meV left. The size correction (after Kumagai and Oba) uses a static permittivity of 10.6 to 10.9 by axis.", "VASP then ran DD-RSH-CAM on three of the defect's structures and on the perfect cell, with the atoms held. Those are the states that were stable in r²SCAN or might become so, with any other spin that lay lowest in PBEsol but that neither of the two could hold, and the hybrid hasn't tested any other charge. The valence-band top is the perfect cell's highest level, moved by r²SCAN's step from its k-point to the true top, and the gap of 2.0 eV is DD-RSH-CAM's by our DFT code. DD-RSH-CAM's share of exact exchange falls from 100% at short range to 12% at long range, which is the inverse of the crystal's electronic permittivity, and is half way between at 0.4 Å.", "Where Nb has a partly filled d or f shell, its levels are less sure, since its structures and spins come from semilocal functionals, and a hybrid too can misplace such a shell.", "Each charge's spin was chosen at a k-point that splits degenerate levels, and in PBEsol unless another came close there, so a higher one may be the true one. Only the nearest neighbours are listed, so longer bonds may be left out.", "The remaining notes are on the crystal's structure and ground state.", "The gap in r²SCAN is typically 20 to 30% too narrow, by our tests."], "values": {"host_band_gap_eV": 1.96, "stable_charges": [1, 0, -1], "transition_levels": [{"charges": "+1/0", "above_valence_band_eV": 0.72, "below_conduction_band_eV": 1.25}, {"charges": "0/-1", "above_valence_band_eV": 1.62, "below_conduction_band_eV": 0.34}]}, "structure": {"cell": {"a": 12.021, "b": 5.885, "c": 5.848, "beta": 118.53}, "sites": [["Mg", "4c", 0.1212, 0, 0.8647], ["Si", "4c", 0.123, 0.4879, 0.3784], ["As", "2a", 0, 0.7034, 0], ["As", "4c", 0.2501, 0.7409, 0.7149], ["P", "2b", 0, 0.2853, 0.5]], "relaxed_in": "r²SCAN", "starting_structure": "a calculated one from the Open Quantum Materials Database"}, "ground_state": {"method": "r²SCAN", "program": "our DFT code", "energy_above_hull_meV_per_atom": 2, "magnetic_order": "none"}, "notes_on_the_results": {"notes": ["As the Fermi level rises through the gap, the defect's charge goes from +1 to 0, then −1. (+1/0) lies 0.72 eV above the valence-band top and 1.25 eV below the conduction-band bottom. (0/−1) lies 1.62 eV above the valence-band top and 0.34 eV below the conduction-band bottom.", "Counting from the valence-band top, the study from r²SCAN's energies, in HSE06's gap of 1.8 eV, has (+1/0) at 0.78 eV; (0/−1) at 1.66 eV. That puts (+1/0) 1.06 eV and (0/−1) 0.17 eV below HSE06's conduction-band bottom.", "At a charge of +1, it has 1 P at 2.39 Å and 3 As at 2.47 Å, where Si had 1 P at 2.26 Å and 3 As at 2.36 Å. At a charge of 0, with one unpaired electron and 83% of the atoms' spin on one Nb, it has 1 P at 2.42 Å and 3 As at 2.50 Å, where Si had 1 P at 2.26 Å and 3 As at 2.36 Å. At a charge of −1, with two unpaired electrons and 88% of the atoms' spin on one Nb, it has 1 P at 2.45 Å and 3 As at 2.52 Å, where Si had 1 P at 2.26 Å and 3 As at 2.36 Å."]}, "run_times": {"this_property": ["Our DFT code, r²SCAN DFPT permittivity and Born charges with their ground state (8 atoms, 75 k-points, further k-points of its own for the field's response): 29 s on 16 vCPUs (AMD EPYC).", "Our DFT code, RPA@r²SCAN dielectric matrix at one q-point with its ground state (8 atoms, 4 k-points, 758 empty bands, 150 eV screening cutoff): 17 s on 16 vCPUs (AMD EPYC).", "Our DFT code, DD-RSH-CAM single point (8 atoms, 60 k-points): 63 s on 16 vCPUs (AMD EPYC).", "Our DFT code, DD-RSH-CAM's screened stand-in single point with band energies (8 atoms, 60 k-points, bands at 4 k-points): 76 s on 16 vCPUs (AMD EPYC).", "Our DFT code, r²SCAN single point (8 atoms, 60 k-points): 12 s on 4 vCPUs (Intel Xeon Platinum 8259CL).", "Our DFT code, HSE06 single point with band energies (8 atoms, 60 k-points, bands at 4 k-points): 65 s on 16 vCPUs (AMD EPYC).", "Our DFT code, r²SCAN single point with band energies (8 atoms, 5×5×5 k-mesh, bands at 4 k-points): 11 s on 4 vCPUs (AMD EPYC).", "Our DFT code, r²SCAN DFPT Γ-point phonons, permittivity and Born charges with their ground state (8 atoms, 75 k-points, further k-points of its own for the field's response): 75 s on 4 vCPUs (Intel Xeon 6975P-C).", "pydefect, finite-size charge corrections, 26 runs: 2 to 3 s each on 4 vCPUs, summing to 54 s.", "Its runs, timed or not, include those on the perfect crystal, and the semilocal search for the defect's structures."]}}